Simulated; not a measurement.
{"formula": "Ca3Ga3Si", "space_group": "C2/m", "property": "electric field gradients and quadrupole couplings", "method": {"name": "r²SCAN", "program": "dft", "known_error": "In our tests on 74 crystals, 83 quadrupole couplings of various elements lay typically 10% from the measured ones, and within 25% four times in five, though small ones can be far off."}, "notes": ["The gradients are for atoms at rest. Vzz is the tensor's principal value of largest size. A coupling is the size of eQVzz/h, for the isotope's tabulated quadrupole moment Q (Stone, IAEA, INDC(NDS)-0833, 2021). A site's number counts its element's sites in the structure's order."], "caution": "Some of these results are doubtful; see the notes after them.", "structure": {"cell": {"a": 11.218, "b": 4.209, "c": 14.694, "beta": 108.42}, "sites": [["Ca", "4i", 0.0115, 0, 0.3831], ["Ca", "4i", 0.1122, 0, 0.9239], ["Ca", "4i", 0.2372, 0, 0.2304], ["Ga", "4i", 0.3364, 0, 0.4602], ["Ga", "4i", 0.3993, 0, 0.9229], ["Ga", "4i", 0.4755, 0, 0.7692], ["Si", "4i", 0.2824, 0, 0.6194]], "relaxed_in": "r²SCAN", "starting_structure": "a calculated one from the Alexandria database"}, "values": {"sites": {"Ca1": {"Vzz_1e21_V_per_m2": 1.07, "asymmetry": 0.13, "isotope": "43Ca", "quadrupole_coupling_size_MHz": 1.06, "highest_NQR_line_MHz": 0.226}, "Ca2": {"Vzz_1e21_V_per_m2": 1.14, "asymmetry": 0.6, "isotope": "43Ca", "quadrupole_coupling_size_MHz": 1.12, "highest_NQR_line_MHz": 0.231}, "Ca3": {"Vzz_1e21_V_per_m2": -0.88, "asymmetry": 0.34, "isotope": "43Ca", "quadrupole_coupling_size_MHz": 0.863, "highest_NQR_line_MHz": 0.183}, "Ga1": {"Vzz_1e21_V_per_m2": -2.49, "asymmetry": 0.9, "Vzz_axis": "at 60° to its shortest bond (to Si)", "isotope": "69Ga", "quadrupole_coupling_size_MHz": 10.3, "highest_NQR_line_MHz": 5.8}, "Ga2": {"Vzz_1e21_V_per_m2": 4.4, "asymmetry": 0.6, "Vzz_axis": "along b", "isotope": "69Ga", "quadrupole_coupling_size_MHz": 18.2, "highest_NQR_line_MHz": 9.62}, "Ga3": {"Vzz_1e21_V_per_m2": -4.64, "asymmetry": 0.4, "Vzz_axis": "towards a neighbouring Ga", "isotope": "69Ga", "quadrupole_coupling_size_MHz": 19.2, "highest_NQR_line_MHz": 9.86}, "Si": {"Vzz_1e21_V_per_m2": 1.25, "asymmetry": 0.75}}}, "ground_state": {"method": "r²SCAN", "program": "dft", "energy_above_hull_meV_per_atom": 99, "magnetic_order": "none"}, "notes_on_the_results": {"notes": ["By Löwdin's projections, Ga1's p orbital along the axis of Vzz holds 0.76 electrons, and the two across it 0.72 each on average; Ga2's p orbital along the axis of Vzz holds 0.84 electrons, and the two across it 0.86 each on average; Ga3's p orbital along the axis of Vzz holds 0.89 electrons, and the two across it 0.81 each on average. These counts move charge from anions to cations, so they compare only between sites with like neighbours, and to about 0.03 electron. In our tests an imbalance of under 0.2 electron followed the gradient poorly.", "At Ca1, Ca2, Ca3 and Si, a coarser mesh of k-points may change the gradient by up to a quarter, or by 0.04 × 10²¹ V/m² where it is small.", "Where the asymmetry is near 1, Vzz's sign and axis say little."]}, "run_times": {"this_property": ["r²SCAN single point with electric field gradients, 2 runs (14 atoms): 14 s (288 k-points) and 37 s (720 k-points) on 16 vCPUs (AMD EPYC).", "r²SCAN single point (14 atoms, 288 k-points): 31 s on 16 vCPUs (AMD EPYC).", "Together these used 22 vCPU-minutes."]}}